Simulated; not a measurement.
{"guest": "Cu", "face": "tetragonal MoSi₂(110)", "about": "Cu in place of Mo, from the face inwards. That bears on whether it gathers at the face of a growing film of MoSi2, or is buried in it. The face was cut from the crystal with a = 3.22, c = 7.87 Å, with Mo and Si outermost.", "method": "Plane-wave PAW DFT in VASP 6.6.1, with its usual datasets at 450 eV. rev-vdW-DF2 made the structures, from the proposals of the learned potential PET-MAD. RPBE, BEEF-vdW and r²SCAN+rVV10 are single points on those, with all lengths scaled to each one's own lattice. The face is an ideal one, in a small cell with no other defect, and energies are electronic unless they say otherwise. The slab is Mo18Si36, 11.4 Å thick with its lowest 18 atoms held, in a cell of 0.54 nm² by 24.9 Å. Its k-mesh is 3×3 for structures and 5×5 for energies, which are extrapolated from a Gaussian smearing of 0.2 eV, and have a dipole correction. The slab's runs have no spin, and each state was tested for a magnet from one start in rev-vdW-DF2. Against rev-vdW-DF2's, lengths are +0.5% in RPBE, +0.0% in BEEF-vdW, -0.5% in r²SCAN+rVV10. The guest is counted from solid Cu, and the atom that it replaces from solid Mo, which needn't be in equilibrium with this compound.", "search": "One Mo atom was replaced in each of 3 of its planes. At each site, PET-MAD relaxed 32 starts up to 1.5 Å off the site, and DFT the lowest one or two that stayed within 2.4 Å of it and left the other atoms on theirs. Any structure in which whole planes of the film had slid was set aside, even if lower, since these values are for the unfaulted film. The guest may be lower between the atoms, on top of the face, or where a neighbour has filled the site, none of which is sought here, and nor is any barrier.", "known_errors": ["Our check against measurements, mostly quoted ones, had only lone atoms in pure metals, with no halogen and only two on a lattice site. It added the interstitials' zero-point energies. For the deepest H's energy against the enthalpy of solution in the bulk, in 14 cases (H), rev-vdW-DF2 was off by a mean 0.11 eV (24% of their mean size), and by 21% in the changes between them, which met our mark. The first figure is 42% in RPBE, 52% in BEEF-vdW and 23% in r²SCAN+rVV10. For the face's state against the deepest, beside the enthalpy of segregation, in 15 cases (C, S, Si and H), rev-vdW-DF2 was off by a mean 0.29 eV (23% of their mean size), and by 56% in the changes between them, which missed our mark. The first figure is 25% in RPBE, 25% in BEEF-vdW and 30% in r²SCAN+rVV10. Those on a lattice site were off by 0.70 eV (50%) and 0.75 eV (79%), against measurements that we had marked beforehand as weak.", "In random samples, the differences between a case's states and tops moved by a mean 0.01 eV (1% of their mean size) and at most 0.10 eV, in 174 cases, with two more k-points each way in rev-vdW-DF2. Lone atoms' formation energies then moved by a mean 0.01 eV (1% of their mean size) and at most 0.14 eV, in 171 cases. The Bader charges' grid wasn't tested.", "Our DFT code, a second code with its own datasets, differed on the energies between states and tops by a mean 0.02 eV (1% of their mean size) and at most 0.14 eV, in 122 cases, and in r²SCAN+rVV10 by a mean 0.02 eV (1% of their mean size) and at most 0.15 eV, in 122 cases. It didn't repeat the formation energies.", "On lattice sites, a larger slab moved those differences in rev-vdW-DF2 by a mean 0.11 eV (13% of their mean size) and at most 0.53 eV, in 18 cases, and the formation energies by a mean 0.09 eV (5% of their mean size) and at most 0.59 eV, in 20 cases.", "Between the atoms, a larger slab moved those differences in rev-vdW-DF2 by a mean 0.08 eV (4% of their mean size) and at most 0.37 eV, in 9 cases, and the formation energies by a mean 0.05 eV (4% of their mean size) and at most 0.20 eV, in 9 cases.", "With three times the starts, on the same potential, 1 of 119 states and 1 of 15 tops were new or over 0.05 eV lower."], "sites": [{"site_under_the_outermost_atoms_Å": 0.1, "the_guest_lies": "in the site", "formation_energy_eV": {"rev-vdW-DF2": 0.37, "RPBE": 0.5, "BEEF-vdW": 0.51, "r²SCAN+rVV10": 0.5, "range": "0.14 eV, 30% of their mean size", "signs": "agree"}, "energy_over_that_at_4.6_Å_eV": {"rev-vdW-DF2": -2.73, "RPBE": -2.61, "BEEF-vdW": -2.72, "r²SCAN+rVV10": -2.99, "range": "0.38 eV, 14% of their mean size", "signs": "agree"}, "in_rev-vdW-DF2": {"move_off_the_site_Å": 0.2, "height_over_the_clean_face's_outermost_atoms_Å": -0.3, "nearest_neighbours_Å": {"Si": [2.43, 2.43, 2.65, 2.65, 2.65, 2.65, 2.68, 2.69]}, "bader_charge_e": -0.18, "largest_move_of_a_film_atom_Å": 0.09, "it_and_its_neighbours_Å": "Cu 0.00 0.00 -0.30; Si 0.66 -1.14 -2.34; Si -0.66 1.14 -2.34; Si -2.63 -0.02 0.02; Si -1.34 -2.26 0.02; Si 1.34 2.26 0.02; Si 2.63 0.03 0.02; Si 1.33 -2.30 0.08; Si -1.33 2.30 0.08"}}, {"site_under_the_outermost_atoms_Å": 2.3, "the_guest_lies": "in the site", "formation_energy_eV": {"rev-vdW-DF2": 2.91, "RPBE": 2.94, "BEEF-vdW": 3.07, "r²SCAN+rVV10": 3.33, "range": "0.42 eV, 14% of their mean size", "signs": "agree"}, "energy_over_that_at_4.6_Å_eV": {"rev-vdW-DF2": -0.19, "RPBE": -0.17, "BEEF-vdW": -0.16, "r²SCAN+rVV10": -0.16, "range": "0.03 eV, 18% of their mean size", "signs": "agree"}, "in_rev-vdW-DF2": {"move_off_the_site_Å": 0.09, "height_over_the_clean_face's_outermost_atoms_Å": -2.22, "nearest_neighbours_Å": {"Si": [2.63, 2.63, 2.64, 2.64, 2.64, 2.65, 2.66, 2.66, 2.68, 2.68], "Mo": [3.05, 3.06]}, "bader_charge_e": -0.01, "largest_move_of_a_film_atom_Å": 0.15, "it_and_its_neighbours_Å": "Cu 0.00 0.00 -2.22; Si 2.63 0.03 -2.27; Si 1.35 2.26 -2.27; Si -2.63 -0.04 -2.27; Si -1.35 -2.26 -2.27; Si -0.64 1.11 -4.53; Si 0.64 -1.11 -4.53; Si -1.33 2.30 -2.24; Si 1.33 -2.31 -2.24; Si 0.63 -1.10 0.15; Si -0.64 1.10 0.15; Mo 1.94 1.12 -0.14; Mo -1.94 -1.12 -0.14"}}, {"site_under_the_outermost_atoms_Å": 4.6, "the_guest_lies": "in the site", "formation_energy_eV": {"rev-vdW-DF2": 3.1, "RPBE": 3.1, "BEEF-vdW": 3.23, "r²SCAN+rVV10": 3.49, "range": "0.39 eV, 12% of their mean size", "signs": "agree"}, "in_rev-vdW-DF2": {"move_off_the_site_Å": 0.14, "height_over_the_clean_face's_outermost_atoms_Å": -4.42, "nearest_neighbours_Å": {"Si": [2.58, 2.58, 2.63, 2.63, 2.63, 2.63, 2.67, 2.67, 2.71, 2.72], "Mo": [3.1, 3.1]}, "bader_charge_e": -0.03, "largest_move_of_a_film_atom_Å": 0.07, "it_and_its_neighbours_Å": "Cu 0.00 0.00 -4.42; Si -0.65 1.12 -2.19; Si 0.65 -1.12 -2.19; Si 1.34 2.26 -4.55; Si -2.63 -0.03 -4.55; Si 2.63 0.03 -4.55; Si -1.34 -2.26 -4.55; Si -1.33 2.31 -4.54; Si 1.33 -2.31 -4.54; Si -0.64 1.11 -6.81; Si 0.64 -1.11 -6.81; Mo 1.97 1.13 -2.31; Mo -1.97 -1.14 -2.31"}}], "run_times": ["rev-vdW-DF2 single points on a crystal at several volumes in VASP, 3 runs (1 to 3 atoms): 353 to 444 s each on 16 vCPUs (AMD EPYC).", "RPBE single points on a crystal at several volumes in VASP, 3 runs (1 to 3 atoms): 24 to 72 s each on 16 vCPUs (AMD EPYC).", "BEEF-vdW single points on a crystal at several volumes in VASP, 3 runs (1 to 3 atoms): 333 to 454 s each on 16 vCPUs (AMD EPYC).", "r²SCAN+rVV10 single points on a crystal at several volumes in VASP, 3 runs (1 to 3 atoms): 81 to 568 s each on 16 vCPUs (AMD EPYC).", "a search with the learned potential PET-MAD, 4 runs (54 atoms): 42 to 59 s each on 16 vCPUs (AMD EPYC, Intel Xeon).", "rev-vdW-DF2 relaxation of a slab in VASP, with the learned potential PET-MAD choosing the steps, 5 runs (54 atoms): 353 to 1,025 s each on 16 vCPUs (AMD EPYC, Intel Xeon).", "rev-vdW-DF2 single point on a slab in VASP, with Bader's charges by critic2, 4 runs (54 atoms): 416 to 836 s each on 16 vCPUs (AMD EPYC, Intel Xeon).", "RPBE, BEEF-vdW and r²SCAN+rVV10 single points on a slab in VASP, 4 runs (54 atoms): 2,035 to 2,668 s each on 16 vCPUs (AMD EPYC, Intel Xeon).", "rev-vdW-DF2 test for spin in VASP, 4 runs (54 atoms): 942 to 6,110 s each on 16 vCPUs (AMD EPYC, Intel Xeon)."]}